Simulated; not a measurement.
{"formula": "TiNiB4", "space_group": "P6/mmm", "property": "plasma frequency and Fermi velocity", "method": {"name": "r²SCAN", "program": "The DFT code and BoltzTraP2 26.3.1", "known_error": "In our tests on 28 metals, its plasma frequencies missed the measured ones by 13% in the median and were mostly too high, most of all in the magnets Fe and FeSn, at 1.7 and 2.6 times the measured."}, "notes": ["BoltzTraP2 interpolated the bands from 15525 irreducible k-points. The sums over the Fermi surface are at 300 K, without spin–orbit coupling. The plasma frequency is Drude's, unscreened. All electrons are taken to have one mean free path λ, which isn't calculated. Correlations that make electrons heavier are left out."], "structure": {"cell": {"a": 3.039, "c": 5.961}, "sites": [["Ti", "1a", 0, 0, 0], ["Ni", "1b", 0, 0, 0.5], ["B", "4h", "1/3", "2/3", 0.2596]], "relaxed_in": "r²SCAN", "starting_structure": "a calculated one from the Open Quantum Materials Database"}, "values": {"plasma_frequency_eV": 2.23, "rms_fermi_velocity_1e5_m_per_s": 5.56, "resistivity_times_mean_free_path_1e-16_ohm_m2": 55.9, "lowest_plasma_frequency_eV": 2.14, "highest_plasma_frequency_eV": 2.41, "resistivity_times_mean_free_path_along_best_axis_1e-16_ohm_m2": 49.4, "resistivity_times_mean_free_path_along_worst_axis_1e-16_ohm_m2": 59.8}, "ground_state": {"method": "r²SCAN", "program": "dft", "energy_above_hull_meV_per_atom": 107, "magnetic_order": "none"}, "notes_on_the_results": {"notes": ["The plasma frequency is 2.14 eV in the ab plane and 2.41 along c, with a root mean square of 2.23. On their own k-mesh, these sums have 0.049 states per eV and atom at the Fermi level.", "The resistivity times λ is 59.8 × 10⁻¹⁶ Ω m² in the ab plane and 49.4 along c, with a harmonic mean of 55.9."]}, "run_times": {"this_property": ["r²SCAN single point with band energies, 7 runs (6 atoms, 1,183 k-points): from 6 s (bands at 312 k-points) to 11 s (bands at 320 k-points) on 4 vCPUs, summing to 53 s.", "r²SCAN single point with band energies, 11 runs (6 atoms, 1,183 k-points): from 5 s (bands at 819 k-points) to 13 s (bands at 2,587 k-points) on 16 vCPUs, summing to 86 s.", "BoltzTraP2, band interpolation and Boltzmann transport, 4 runs (6 atoms, 5 bands): from 10 s (135 irreducible k-points) to 45 s (2,112 irreducible k-points) on 4 vCPUs (AMD EPYC), summing to 76 s.", "BoltzTraP2, band interpolation and Boltzmann transport, 2 runs (6 atoms, 5 bands): 3.1 min (5,797 irreducible k-points) and 28 min (15,525 irreducible k-points) on 32 vCPUs (Intel Xeon).", "Together these used 17 vCPU-hours."]}}